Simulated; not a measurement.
{"what": "The least recoil energy that knocks S off a surface, as in sputtering and in the ion step of plasma atomic layer etching", "surface": "bare zinc-blende ZnS(110)", "kick": "It's given to the S atom, along the outward normal.", "series": "Other records change the material, its ending, the modifier, its coverage, the kicked atoms or the angle.", "method": "Born–Oppenheimer molecular dynamics in plane-wave PAW DFT, with r²SCAN in VASP, a cutoff of 400 eV and no dipole correction. It has a shifted 2×2 mesh, Gaussian smearing of 0.08 eV, whose free energy it follows, and the PAW files S and Zn.", "search": "The kicked atoms are given one common velocity, and the rest start still, at 0 K. Velocity Verlet moves them on VASP's forces, with no thermostat and a time step that keeps each move under about 0.1 Å. As bonds stretch, the electrons are solved again from spin-polarised starts, and a lower state is taken. A trial near the threshold then goes back to about where that state became the lower. The energy that it still gains is added to the outward motion of the kicked atoms and their ligands. A trial ends once the leading atom has turned back, or has come clear, with whatever it carries, by 2.5 Å more than the covalent radii's sum and at least 4 Å, or by 0.8 Å less once it's over the whole slab and pulled by under 0.2 eV/Å. One that does neither in 1.6 ps or 700 steps, or that nears the slab's next image, counts as not leaving. One that is clear counts as leaving if it has energy to spare. That is its kinetic energy along the normal, less the binding that remains and the numerical drift of the total energy, of which a hot molecule, or one with atoms that weren't kicked, is charged only its rise's share. The binding comes from the slab and the fragment calculated apart, each neutral and as it stands. Kicks are tried until one that takes it off and one that doesn't lie within 6%. That assumes that a stronger kick never does less, which can fail where the atom runs into others or can take them with it. Where that seemed likely, a weaker kick was tried too.", "limits": "This is one site and one direction, and counts only the first flight. What leaves is taken to be neutral, and the electrons stay in their lowest state that was found. Their total spin is free to change, which a real flight may be too quick for, and would then cost more. There are no vibrations, which would spread the threshold, and no spin–orbit coupling, which would lower it for a heavy open-shell atom. It isn't the ion energy at which sputtering begins, since an ion passes on only part of its energy, and that has to be turned outwards.", "check_against_measurements": "Three thresholds in r²SCAN were checked against electron-beam damage. A threshold's largest part is the energy to free an atom, which was checked by 24 elements' cohesive energies, without zero-point or spin–orbit terms. In r²SCAN those are a mean of 0.36 eV (6%) off, and the differences between elements 0.51 eV (25%), of which 94% have the right sign. The three thresholds meet the marks that were set beforehand, and those differences miss theirs, of 20%. Neither check has a surface of this sort, so it's unchecked.", "slab": "Zn₃₀S₃₀, over 122 Å². The slab was cut from the bulk crystal, with 5 atomic layers and a bare, relaxed back. The lowest 2 are held. Its lattice is r²SCAN+rVV10's, from our DFT code. Its free atoms were relaxed in r²SCAN in VASP, to a largest force of 0.03 eV/Å.", "threshold_in_r²SCAN": {"eV": 9.94, "between_eV": [9.734, 10.14], "found": "as the middle of those two kicks, to within 2.0%", "the_S_leaves_just_above_it_as": "S", "ratio_to_the_frozen_removal_energy": 1.35}, "the_kicked_atoms": {"about": "In r²SCAN, before the kick. Bonds are judged by distance, up to 1.25 times the covalent radii's sum, but none is counted between a compound's cations, and only one for an H on a non-metal. Bader's charges scatter by about 0.1 e between like atoms.", "kicked_mass_Da": 32.1, "depth_of_the_S_under_the_highest_atom_Å": 2.05, "bonds_to_the_rest_Å": {"S–Zn": [2.28, 2.32, 2.33, 2.34]}, "in_the_way": "Going straight, a kicked S would pass 1.73 Å from Zn 48. They're 2.28 Å apart at rest, and their covalent radii sum to 2.27. So it probably has to squeeze past, and the threshold may not be a measure of its bonds alone.", "Bader_charges_e": {"the_kicked_S": -0.93, "mean_of_the_atoms_that_hold_it": {"Zn": 0.92}}, "the_slab's_gap_on_these_k_points_eV": 3.64}, "frozen_removal_energy": {"about": "The energy to take the kicked atoms far away with every atom frozen, theirs and the slab's, as single points on the r²SCAN structure. The slab and the free atoms are each neutral, and each the lowest that a few starting spins led to. The other methods start from r²SCAN's electronic states, and only rVV10 has long-range dispersion. Nothing relaxes, so it's more than a desorption energy.", "eV": {"r²SCAN": 7.34, "r²SCAN+rVV10": 7.53, "PBEsol": 7.47, "RPBE": 6.25, "HSE06": 7.04}, "the_methods": "agree that it costs energy", "spread_eV": 1.28, "spread_%_of_r²SCAN's": 17.4, "moments_in_r²SCAN_μB": {"free S": 2, "the slab that is left": 0.0}}, "trials_in_r²SCAN": [{"kick_eV": 9.734, "outcome": "the S turned back", "after_fs": 311, "steps_calculated": 115, "highest_rise_Å": 6.25, "gained_by_changes_of_spin_state_eV": 0.03, "drift_of_the_total_energy_%_of_the_kick": 0.8}, {"kick_eV": 10.14, "outcome": "S leaves", "after_fs": 168, "steps_calculated": 80, "highest_rise_Å": 6.18, "kinetic_energy_along_the_normal_eV": 0.84, "binding_that_remains_eV": 0.16, "spare_eV": 0.61, "gained_by_changes_of_spin_state_eV": 0.06, "drift_of_the_total_energy_%_of_the_kick": 0.7}, {"kick_eV": 10.57, "outcome": "S leaves", "after_fs": 123, "steps_calculated": 71, "highest_rise_Å": 5.46, "kinetic_energy_along_the_normal_eV": 1.66, "binding_that_remains_eV": 0.17, "spare_eV": 1.43, "gained_by_changes_of_spin_state_eV": 0.08, "drift_of_the_total_energy_%_of_the_kick": 0.6}], "the_slowest_flight_that_left": {"about": "In r²SCAN, after the kick of 10.14 eV. The rise, the kinetic energy and the pull are along the normal, for the centre of mass of the kicked atoms with any ligands that hung on them, less any that have broken away. Their moment is that within the PAW spheres, which hold only part of it.", "columns": ["fs", "rise_Å", "kinetic_energy_eV", "the_cell's_potential_energy_eV", "pull_back_eV_per_Å", "moment_μB"], "rows": [[7.01, 0.54, 9.08, 1.05, 3.67, 0.0], [14.68, 1.07, 6.86, 2.64, 3.9, 0.0], [23.01, 1.57, 5.28, 3.07, 2.79, 0.0], [32.09, 2.04, 3.86, 4.64, 3.13, 0.0], [43.26, 2.53, 2.64, 6.4, 0.97, 0.63], [56.77, 3.04, 2.2, 7.2, 0.76, 0.72], [72.05, 3.57, 1.84, 7.43, 0.55, 0.82], [85.91, 4.02, 1.62, 7.66, 0.46, 0.92], [103.64, 4.55, 1.38, 7.97, 0.44, 0.99], [122.66, 5.08, 1.16, 8.19, 0.4, 1.02], [139.52, 5.51, 1.01, 8.3, 0.31, 1.05], [160.83, 6.01, 0.88, 8.41, 0.24, 1.09]], "hardest_pull_eV_per_Å": 4.42, "at_a_rise_of_Å": 0.8, "as_S_comes_clear": {"angle_from_the_normal_deg": 22, "kinetic_energy_of_its_sideways_motion_eV": 0.14, "kinetic_energy_of_the_slab_eV": 0.79, "largest_move_of_an_atom_of_the_slab_Å": 1.26}}, "least_energy_of_a_particle_that_could_give_the_kick": {"about": "By the kinematics of one elastic head-on collision, from the r²SCAN threshold. They hold only for one direct hit from behind the atom, as by an electron that has crossed a thin foil, and aren't thresholds for a plasma's ions.", "an_ion_eV": {"He": 25.2, "Ne": 10.5, "Ar": 10.1, "Kr": 12.4, "Xe": 15.7}, "an_electron_keV": 129.0}, "tests_of_the_method": {"The frozen removal energy in r²SCAN on a Γ-centred 3×3 mesh": {"eV": 7.34, "difference_eV": 0.0, "difference_%": 0.0}}, "structure": {"about": "In Å, with atoms counted from 0.", "cell": [[11.391, 0.0, 0.0], [0.0, 10.739, 0.0], [0.0, 0.0, 21.9]], "symbols": ["Zn", "Zn", "Zn", "Zn", "Zn", "Zn", "S", "S", "S", "S", "S", "S", "Zn", "Zn", "Zn", "Zn", "Zn", "Zn", "S", "S", "S", "S", "S", "S", "Zn", "Zn", "Zn", "Zn", "Zn", "Zn", "S", "S", "S", "S", "S", "S", "Zn", "Zn", "Zn", "Zn", "Zn", "Zn", "S", "S", "S", "S", "S", "S", "Zn", "Zn", "Zn", "Zn", "Zn", "Zn", "S", "S", "S", "S", "S", "S"], "positions": [[7.594, 10.372, 2.551], [7.594, 5.002, 2.551], [0.0, 10.372, 2.551], [0.0, 5.002, 2.55], [3.797, 10.372, 2.551], [3.797, 5.002, 2.551], [9.492, 3.935, 2.0], [9.492, 9.304, 2.0], [1.898, 3.935, 2.0], [1.898, 9.304, 2.0], [5.695, 3.935, 2.001], [5.695, 9.304, 2.001], [9.492, 2.704, 3.959], [9.492, 8.074, 3.959], [1.899, 2.704, 3.959], [1.899, 8.074, 3.959], [5.695, 2.704, 3.959], [5.695, 8.073, 3.959], [0.0, 6.721, 4.039], [0.0, 1.351, 4.039], [3.797, 6.72, 4.039], [3.797, 1.351, 4.039], [7.594, 6.72, 4.039], [7.594, 1.351, 4.039], [11.391, 5.38, 5.951], [0.0, 10.75, 5.953], [3.773, 5.377, 5.943], [3.773, 10.747, 5.944], [7.617, 5.377, 5.942], [7.617, 10.747, 5.944], [1.89, 9.368, 5.945], [1.89, 3.998, 5.945], [5.695, 9.388, 5.937], [5.695, 4.018, 5.937], [9.499, 9.368, 5.945], [9.5, 3.998, 5.945], [1.913, 8.068, 7.924], [1.912, 2.698, 7.923], [5.693, 8.087, 7.913], [5.693, 2.717, 7.915], [9.473, 8.072, 7.927], [9.47, 2.707, 7.93], [3.798, 1.344, 7.847], [3.798, 6.714, 7.846], [7.588, 1.345, 7.848], [7.587, 6.714, 7.846], [11.385, 1.361, 7.844], [11.387, 6.729, 7.842], [3.782, 10.355, 9.333], [3.78, 4.987, 9.333], [7.605, 10.354, 9.333], [7.603, 4.985, 9.332], [11.39, 10.376, 9.319], [11.39, 5.008, 9.319], [5.692, 3.938, 9.881], [5.694, 9.306, 9.881], [9.499, 3.932, 9.894], [9.5, 9.299, 9.891], [1.887, 3.928, 9.887], [1.888, 9.297, 9.889]], "held_atoms": [0, 1, 2, 3, 4, 5, 6, 7, 8, 9, 10, 11, 12, 13, 14, 15, 16, 17, 18, 19, 20, 21, 22, 23], "kicked_atoms": [42], "direction_of_the_kick": [0, 0, 1], "moves_of_over_0.2_Å_by_the_end_of_the_trial_at_10.14_eV": {"Zn 37": [0.53, -0.08, 0.38], "Zn 39": [-0.51, -0.08, 0.35], "S 42": [-0.02, 0.36, 6.18], "Zn 48": [0.02, -0.3, 1.23], "S 54": [0.05, 0.23, 0.16], "S 58": [-0.06, 0.26, 0.14]}}, "run_times": ["r²SCAN relaxation in VASP (60 atoms): 539 s on 32 vCPUs (Intel Xeon).", "single point in VASP (r²SCAN), 6 runs (59 to 60 atoms): 158 to 575 s each on 32 vCPUs (AMD EPYC, Intel Xeon).", "single points of a free atom or molecule in VASP, in several spin states (r²SCAN) (1 atoms): 117 s on 16 vCPUs (AMD EPYC).", "a leg of a r²SCAN trajectory in VASP, 11 runs (60 atoms): 1,015 to 5,373 s each on 32 vCPUs (AMD EPYC, Intel Xeon).", "single points in VASP (r²SCAN, r²SCAN+rVV10, PBEsol, RPBE), 2 runs (59 to 60 atoms): 279 to 318 s each on 32 vCPUs (AMD EPYC, Intel Xeon).", "single points of a free atom or molecule in VASP, in several spin states (r²SCAN, r²SCAN+rVV10, PBEsol, RPBE) (1 atoms): 101 s on 16 vCPUs (AMD EPYC).", "r²SCAN single point in VASP, with Bader's charges by critic2 (60 atoms): 402 s on 32 vCPUs (Intel Xeon).", "single points in VASP (r²SCAN, HSE06), 2 runs (59 to 60 atoms): 1,874 to 1,907 s each on 32 vCPUs (AMD EPYC, Intel Xeon).", "single points of a free atom or molecule in VASP, in several spin states (r²SCAN, HSE06) (1 atoms): 87 s on 16 vCPUs (AMD EPYC)."]}